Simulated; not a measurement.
{"formula": "LiCo2O4", "space_group": "C2/c", "property": "refractive index and optical absorption", "method": {"name": "r²SCAN+U by independent particles, moved to HSE06's gap, without excitons, local fields, phonons or spin–orbit coupling", "program": "dft", "known_error": "We have no test on magnets, and in our tests on 54 other crystals with direct gaps over 1.2 eV, it missed the refractive index measured below the gap by 3% on average."}, "notes": ["In a magnet one shift for all transitions is crude, and those within an ion's own shell, which colour many such crystals, are missing.", "The onsets share the error of HSE06's gap. In our tests on 44 magnetic insulators of 3d metals, HSE06 missed the measured gap, mostly an edge of absorption, by 0.7 eV on average, and was usually too wide.", "The remaining notes are on the crystal's structure and ground state.", "In our tests on oxides, the gap in r²SCAN with a U missed measured ones by 0.5 eV on average, and was about as often too wide as too narrow.", "r²SCAN+U can choose the wrong magnetic order, or give one to a crystal that really has none.", "With a U, an order of the d orbitals can distort a crystal far more than it really does."], "values": {"refractive_index_at_long_wavelengths": 2.52, "electronic_permittivity": 6.37, "refractive_index_at_589_nm": 2.77, "refractive_index_at_589_nm_by_polarisation": {"at 10° from c": 2.63, "at 34° from a": 2.81, "along b": 2.87}, "birefringence_at_long_wavelengths": 0.159, "birefringence_at_589_nm": 0.239, "abbe_number": null, "onset_of_direct_absorption_at_1_per_μm_eV": 2.68, "onset_above_band_gap_eV": 0.11, "onset_of_direct_absorption_at_10_per_μm_eV": 2.83, "direct_absorption_at_589_nm_per_μm": 0, "efficiency_of_an_ideal_solar_cell_0.5_μm_thick_by_direct_absorption_percent": 9.0}, "structure": {"cell": {"a": 7.908, "b": 7.907, "c": 5.656, "beta": 134.32}, "sites": [["Li", "4e", 0, 0.3799, 0.25], ["Co", "4a", 0, 0, 0], ["Co", "4c", 0.25, 0.25, 0], ["O", "8f", 0.0002, 0.2408, 0.5297], ["O", "8f", 0.2238, 0.0156, 0.9671]], "relaxed_in": "r²SCAN+U (U = 2.3 eV on Co)", "starting_structure": "a calculated one from the Open Quantum Materials Database"}, "ground_state": {"method": "r²SCAN+U", "program": "dft", "energy_above_hull_meV_per_atom": 7, "magnetic_order": "antiferromagnetic"}, "notes_on_the_results": {"notes": ["Every transition is moved up by 1.05 eV, which makes the least direct gap 2.57 eV, as in HSE06. That is also its band gap.", "The transition across r²SCAN+U's least direct gap is weak: its Kane energy 2|p|²/m is 0.01 eV, as a mean over polarisations. The first transition at that point whose mean Kane energy is 1 eV or more lies 2.62 eV higher.", "The polarisations' onsets lie close together: their spread, from where one reaches 1 per μm to where all do, is 0.05 eV.", "Up to 10 eV, the mean ε₂, smoothed, has peaks of 6.1 at 4.0 eV and 8.6 at 5.6 eV.", "The mean index rises by 0.3157 from 656 to 486 nm, for an Abbe number of 5.6, which doesn't count, since the crystal absorbs at or near those wavelengths.", "Sunlight (AM1.5G) offers 5.4 mA/cm² above the band gap of 2.57 eV, of which a film 500 nm thick on a mirror, with no reflection at its front, absorbs 4.3. With only the radiative loss of a perfect absorber with that gap, a film's efficiency would be 9.0%.", "The remaining notes are on the crystal's structure and ground state.", "The crystal's relaxation began in space group Fd-3m with 14 atoms in the primitive cell, and didn't keep that symmetry."]}, "run_times": {"this_property": ["HSE06 single point with band energies (28 atoms, 36 k-points, bands at 10 k-points, spin-polarised): 2.8 min on 16 vCPUs (AMD EPYC).", "r²SCAN+U single point with independent-particle optics, 2 runs (28 atoms, 150 k-points, spin-polarised): 1.7 min (1 k-point for the optics, 76 empty bands) and 30 min (105 empty bands) on 16 vCPUs (AMD EPYC).", "Together these used 9.2 vCPU-hours."]}}